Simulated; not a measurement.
{"formula": "Si", "space_group": "Fd-3m", "property": "point defect", "of": {"defect": "Pt on Si's site"}, "method": {"name": "DD-RSH-CAM supercell at one k-point, with the atoms relaxed from where r²SCAN left them after a search in PBEsol, and corrected for its size, with r²SCAN's changes of energy in a larger supercell of 256 atoms", "program": "VASP 6.6.1, with our DFT code for the band gap and the permittivities, our DFT code for the step to the valence-band top, our DFT code for the search for higher spins, and pydefect 0.10.1 for the correction", "known_error": "This sort of defect wasn't checked systematically, but donors' levels deeper than 0.1 eV were 0.4 eV from measured ones on average, and anion vacancies' 0.2 eV; those tests had no larger supercell and no relaxation in the hybrid. This method failed a later check on impurities in Si. It missed 2 of 9 measured levels, and we allowed at most a fifth. With each missed one put at a band edge, it was off by 11% of the gap on average, and a guess of mid-gap by 25%. That leaves out 24 more, which it hadn't settled or hadn't been run for. Any check of this hybrid's levels against measurement, here or in the notes, used r²SCAN's step from the supercell's highest filled level to the valence-band top. None was repeated with the hybrid's own step, which is used here. That step is calculated in our DFT code, and is taken to be the same in VASP. None of our checks against measurement used the larger supercell that is used here, or its k-point."}, "notes": ["Where Pt has a partly filled d or f shell, its levels are less sure, since its starting structures and spins are r²SCAN's, and a hybrid too can misplace such a shell."], "caution": "Some of these results are doubtful; see the notes after them.", "values": {"host_band_gap_eV": 1.08, "stable_charges": null, "transition_levels": [{"charges": "+2/+1", "above_valence_band_eV": null, "below_conduction_band_eV": null}, {"charges": "+1/0", "above_valence_band_eV": 0.45, "below_conduction_band_eV": 0.63}, {"charges": "0/-1", "above_valence_band_eV": 0.97, "below_conduction_band_eV": 0.11}]}, "measured": ["Measured on Si (Fd-3m): defect level above the valence band 0.32 eV (for Pt, deep donor).", "Measured on Si (Fd-3m): defect level above the valence band 0.34 eV (for Pt, acceptor, assignment uncertain).", "Measured on Si (Fd-3m): defect level above the valence band 0.42 eV (for Pt, acceptor).", "Measured on Si (Fd-3m): defect level above the valence band 0.32 eV (for Pt, donor, deep).", "Measured on Si (Fd-3m): defect level above the valence band 0.92 eV (for Pt, acceptor, upper of two levels).", "Measured on Si (Fd-3m): defect level below the conduction band 0.85 eV (for Pt, donor).", "Measured on Si (Fd-3m): defect level below the conduction band 0.25 eV (for Pt, deep acceptor).", "Measured on Si (Fd-3m): defect level below the conduction band 0.85 eV (for Pt, donor, substitutional).", "Measured on Si (Fd-3m): defect level below the conduction band 0.23 eV (for Pt, acceptor -/0, substitutional).", "Measured on Si (Fd-3m): defect level below the conduction band 0.23 eV (for Pt, acceptor, substitutional)."], "structure": {"origin_choice": 2, "cell": {"a": 5.444}, "sites": [["Si", "8a", 0.125, 0.125, 0.125]], "relaxed_in": "r²SCAN", "starting_structure": "a measured one from the Crystallography Open Database"}, "ground_state": {"method": "r²SCAN", "program": "our DFT code", "energy_above_hull_meV_per_atom": 0, "magnetic_order": "none"}, "notes_on_the_results": {"notes": ["Charges from +2 to −2 were calculated, in a supercell of 54 atoms whose images lie 11.5 Å apart. There, at one mean-value k-point, away from Γ, VASP relaxed 15 defect structures with PBEsol, and then, with r²SCAN, the best at each charge that the defect held. A relaxation stops, often at its first step in the second functional, once it is predicted to gain under 4 meV more in the first or 8 meV in the second, and that gain is counted. One that runs out of steps may have up to 50 meV left. The size correction (after Kumagai and Oba) uses a static permittivity of 11.7.", "VASP then relaxed the perfect cell and five of the defect's structures in DD-RSH-CAM, on the same lattice. The perfect cell's atoms hardly moved. The valence-band top is the perfect cell's highest level, moved by DD-RSH-CAM's own step from its k-point to the true top, and the gap of 1.1 eV is DD-RSH-CAM's by our DFT code. The step from the perfect cell's highest filled level to the valence-band top is 0.21 eV, by two DD-RSH-CAM runs in our DFT code on r²SCAN's structures: the perfect supercell at its one k-point, and the crystal's own cell on a k-mesh. Having only one k-point shifts that level, usually downwards through the exact exchange, and counting the step from it cancels that error. DD-RSH-CAM's share of exact exchange falls from 100% at short range to 8% at long range, which is the inverse of the crystal's electronic permittivity, and is half way between at 0.4 Å.", "With r²SCAN, VASP also relaxed the states that come within 1 eV of being stable in a larger supercell, of 256 atoms whose images lie 18.9 Å apart, and corrected them likewise. That changed their energies by −0.28 eV at +2, +0.17 eV at +1, +0.48 eV at 0, +0.46 eV at −1 and +0.29 eV at −2. That cell is body-centred cubic, and its one k-point, the zone's corner P, at (¼, ¼, ¼), keeps the whole symmetry of a tetrahedral site. The first cell's k-point doesn't, and so it splits degenerate levels, and can lower a defect's energy and distort it falsely. So a distortion that is described here may be partly or wholly false. DD-RSH-CAM wasn't run in that cell, and its energies at those charges are given the same changes. A still larger cell might move a level by up to as much again, either way.", "So near a band edge, and at so high a charge, (+2/+1) may not lie in the gap at all, given the error of the correction for the cell's size. That leaves the list of stable charges and the level (+2/+1) unsettled.", "As the Fermi level rises through the gap, the defect's charge seems to go from +2 to +1, then 0, then −1. (+2/+1) isn't settled, and came out 0.17 eV above the valence-band top and 0.91 eV below the conduction-band bottom. (+1/0) lies 0.45 eV above the valence-band top and 0.63 eV below the conduction-band bottom. (0/−1) lies 0.97 eV above the valence-band top and 0.11 eV below the conduction-band bottom.", "At a charge of 0, it has 4 Si at 2.32 to 2.36 Å, where Si had 4 Si at 2.36 Å. At a charge of −1, with one unpaired electron and 43% of the atoms' spin on one Pt, it has 4 Si at 2.32 Å, where Si had 4 Si at 2.36 Å. At a charge of +1, with one unpaired electron and 56% of the atoms' spin on one Pt and one Si, it has 4 Si at 2.38 Å, where Si had 4 Si at 2.36 Å. At a charge of +2, it has 4 Si at 2.40 Å, where Si had 4 Si at 2.36 Å.", "Where a closed shell's last filled and first empty orbitals lay close in energy and were at least partly localised, our DFT code relaxed it in r²SCAN both without spin and as a triplet, in the first supercell. For the charge of +2, where they lay 0.43 eV apart, the triplet puts a hole into the valence band, and so isn't counted as a state of the defect; its total energy is 0.23 eV higher than the closed shell's. For the charge of 0, where they lay 0.88 eV apart, the triplet lies 0.31 eV higher than the closed shell. Our DFT code then ran DD-RSH-CAM on both spins, each held at its own structure in r²SCAN. In DD-RSH-CAM the triplet at +2 puts a carrier into a band. At the closed shell's structure instead, the triplet puts a carrier into a band. In DD-RSH-CAM the triplet at 0 is 0.35 eV higher than the closed shell. The spins' order may differ in the larger supercell, where they weren't compared. No state with opposed spins and no net moment was sought.", "The defect's own relaxation in DD-RSH-CAM gained 0.02 eV at +2, 0.01 eV at +1, 0.01 eV at 0, 0.00 eV at −1 and 0.00 eV at −2.", "No figures are given for its capture of an electron at a charge of +1, since the atoms' relaxation between the two charges was calculated only in the first supercell, whose k-point can distort them falsely.", "At a charge of 0 the larger supercell changed the energy by far more than is usual, which may come from the first cell's k-point or from a change of structure, so the energies and levels there are less sure. Only the nearest neighbours are listed, so longer bonds may be left out.", "The level (0/−1) lies so near the conduction-band bottom that the charge −1 may not be stable.", "The remaining notes are on the crystal's structure and ground state.", "At its size, the gap in r²SCAN is typically 20 to 40% too narrow, by our tests, and can be under half the real one."]}, "run_times": {"this_property": ["Our DFT code, r²SCAN DFPT permittivity and Born charges with their ground state (2 atoms, 7×7×7 k-mesh, 12×12×12 k-mesh for the density and further k-points of its own for the field's response): 10 s on 4 vCPUs (Intel Xeon).", "Our DFT code, RPA@r²SCAN dielectric matrix at one q-point with its ground state (2 atoms, 2×2×2 k-mesh, 362 empty bands, 150 eV screening cutoff): 2 s on 4 vCPUs (Intel Xeon).", "Our DFT code, DD-RSH-CAM single point (2 atoms, 7×7×7 k-mesh): 3 s on 16 vCPUs (Intel Xeon).", "Our DFT code, DD-RSH-CAM's screened stand-in single point with band energies (2 atoms, 7×7×7 k-mesh, bands at 3 k-points): 5 s on 16 vCPUs (Intel Xeon).", "Our DFT code, r²SCAN single point (2 atoms, 6×6×6 k-mesh): 5 s on 4 vCPUs (Intel Xeon).", "Our DFT code, HSE06 single point with band energies (2 atoms, 7×7×7 k-mesh, bands at 3 k-points): 4 s on 16 vCPUs (Intel Xeon).", "Our DFT code, r²SCAN single point with band energies (2 atoms, 432 k-points, bands at 4 k-points): 5 s on 4 vCPUs (Intel Xeon).", "Our DFT code, r²SCAN DFPT Γ-point phonons, permittivity and Born charges with their ground state (2 atoms, 7×7×7 k-mesh, 12×12×12 k-mesh for the density and further k-points of its own for the field's response): 14 s on 4 vCPUs (Intel Xeon).", "pydefect, finite-size charge corrections, 30 runs: 2 to 5 s each on 4 vCPUs, summing to 74 s.", "Our DFT code, r²SCAN relaxation of a supercell's atoms, to compare its spins, 4 runs (54 atoms, 1 k-point): from 43 s (2 steps) to 8.1 min (spin-polarised, 7 steps) on 4 vCPUs (Intel Xeon), summing to 15 min.", "Our DFT code, DD-RSH-CAM single point of the perfect supercell for the step to the valence-band top (54 atoms, 1 k-point): 14 s on 16 vCPUs (Intel Xeon).", "Our DFT code, DD-RSH-CAM single point with band edges for the step to the valence-band top (2 atoms, 576 k-points): 33 s on 16 vCPUs (Intel Xeon).", "Our DFT code, DD-RSH-CAM single point of a supercell, to compare its spins, 5 runs (54 atoms, 1 k-point): from 46 s to 1.9 min (spin-polarised) on 4 vCPUs (Intel Xeon), summing to 7.0 min.", "Its runs, timed or not, include those on the perfect crystal, and the semilocal search for the defect's structures."]}}